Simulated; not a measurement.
{"formula": "Sr3Pd8Zn", "space_group": "R3m", "property": "plasma frequency and Fermi velocity", "method": {"name": "r²SCAN", "program": "The DFT code and BoltzTraP2 26.3.1", "known_error": "In our tests on 28 metals, its plasma frequencies missed the measured ones by 13% in the median and were mostly too high, most of all in the magnets Fe and FeSn, at 1.7 and 2.6 times the measured."}, "notes": ["BoltzTraP2 interpolated the bands from 1794 irreducible k-points. The sums over the Fermi surface are at 300 K, without spin–orbit coupling. The plasma frequency is Drude's, unscreened. All electrons are taken to have one mean free path λ, which isn't calculated. Correlations that make electrons heavier are left out."], "values": {"plasma_frequency_eV": 3.14, "rms_fermi_velocity_1e5_m_per_s": 3.2, "resistivity_times_mean_free_path_1e-16_ohm_m2": 17.9, "lowest_plasma_frequency_eV": 2.88, "highest_plasma_frequency_eV": 3.26, "resistivity_times_mean_free_path_along_best_axis_1e-16_ohm_m2": 17.1, "resistivity_times_mean_free_path_along_worst_axis_1e-16_ohm_m2": 19.5}, "structure": {"cell": {"a": 5.494, "c": 26.686}, "sites": [["Sr", "3a", 0, 0, 0], ["Sr", "3a", 0, 0, 0.1296], ["Sr", "3a", 0, 0, 0.5167], ["Pd", "3a", 0, 0, 0.3164], ["Pd", "3a", 0, 0, 0.8175], ["Pd", "9b", 0.1665, 0.8335, 0.9021], ["Pd", "9b", 0.168, 0.832, 0.3989], ["Zn", "3a", 0, 0, 0.6477]], "relaxed_in": "r²SCAN", "starting_structure": "a calculated one from the Alexandria database"}, "ground_state": {"method": "r²SCAN", "program": "dft", "energy_above_hull_meV_per_atom": 90, "magnetic_order": "none"}, "notes_on_the_results": {"notes": ["The plasma frequency is 3.26 eV in the ab plane and 2.88 along c, with a root mean square of 3.14. On their own k-mesh, these sums have 0.71 states per eV and atom at the Fermi level.", "The resistivity times λ is 17.1 × 10⁻¹⁶ Ω m² in the ab plane and 19.5 along c, with a harmonic mean of 17.9."]}, "run_times": {"this_property": ["r²SCAN single point with band energies (12 atoms, 196 k-points, bands at 48 k-points): 36 s on 4 vCPUs (Intel Xeon).", "r²SCAN single point with band energies, 9 runs (12 atoms, 196 k-points): from 21 s (bands at 98 k-points) to 99 s (bands at 897 k-points) on 16 vCPUs, summing to 9.2 min.", "BoltzTraP2, band interpolation and Boltzmann transport, 5 runs (12 atoms, 7 bands): from 2 s (48 irreducible k-points) to 16 s (1,794 irreducible k-points) on 4 vCPUs (AMD EPYC), summing to 27 s.", "Together these used 2.5 vCPU-hours."]}}